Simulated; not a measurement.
{"formula": "PtSiSb", "space_group": "Pbca", "property": "electric field gradients and quadrupole couplings", "method": {"name": "r²SCAN", "program": "dft", "known_error": "In our tests on 74 crystals, 83 quadrupole couplings of various elements lay typically 10% from the measured ones, and within 25% four times in five, though small ones can be far off."}, "notes": ["The gradients are for atoms at rest. Vzz is the tensor's principal value of largest size. A coupling is the size of eQVzz/h, for the isotope's tabulated quadrupole moment Q (Stone, IAEA, INDC(NDS)-0833, 2021).", "Spin–orbit coupling is left out, which can move the gradients at and beside Pt and Sb. In our tests it moved some heavy elements' by next to nothing, and Bi's in Bi₂Se₃ by over half.", "The remaining notes are on the crystal's structure and ground state.", "The ground state's band edges weren't searched for again with spin–orbit coupling, so its gap with that may be too wide. The ground state's two gaps alone don't show whether spin–orbit coupling has inverted the bands."], "caution": "Some of these results are doubtful; see the notes after them.", "values": {"sites": {"Pt": {"Vzz_1e21_V_per_m2": null}, "Si": {"Vzz_1e21_V_per_m2": -5.18, "asymmetry": 0.82}, "Sb": {"Vzz_1e21_V_per_m2": -11.8, "asymmetry": 0.47, "Vzz_axis": "at 19° to its shortest bond (to Si)", "isotope": "121Sb", "quadrupole_coupling_size_MHz": 155, "highest_NQR_line_MHz": 44.8}}}, "structure": {"cell": {"a": 6.358, "b": 6.375, "c": 11.552}, "sites": [["Pt", "8c", 0.0114, 0.1188, 0.1064], ["Si", "8c", 0.1449, 0.7344, 0.5739], ["Sb", "8c", 0.1161, 0.0066, 0.3271]], "relaxed_in": "r²SCAN", "starting_structure": "a measured one from the Crystallography Open Database"}, "ground_state": {"method": "r²SCAN", "program": "dft", "energy_above_hull_meV_per_atom": 0, "magnetic_order": "none"}, "notes_on_the_results": {"notes": ["In 10²¹ V/m², Vzz comes out as +13.2 (asymmetry 0.60) at Pt. That isn't given as a value, since it's what is left of large parts that cancel, on which our codes have disagreed.", "By Löwdin's projections, Sb's p orbital along the axis of Vzz holds 1.10 electrons, and the two across it 1.09 each on average. These counts move charge from anions to cations, so they compare only between sites with like neighbours, and to about 0.03 electron. In our tests an imbalance of under 0.2 electron followed the gradient poorly.", "Where the asymmetry is near 1, Vzz's sign and axis say little.", "The remaining notes are on the crystal's structure and ground state.", "Without spin–orbit coupling, a narrow gap in r²SCAN of a compound of Sb, Te, Hg or Tl can be too wide as well as too narrow."]}, "run_times": {"this_property": ["r²SCAN single point with electric field gradients (24 atoms, 90 k-points): 9 s on 16 vCPUs (AMD EPYC).", "r²SCAN single point (24 atoms, 90 k-points): 16 s on 16 vCPUs (AMD EPYC).", "Together these used 6.7 vCPU-minutes."]}}